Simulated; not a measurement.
{"formula": "Ba4Mg(CN2)4F2", "space_group": "P2_1/c", "property": "a calculation that gave no result", "of": {"calculation": "a search for hops in a learned potential", "settings": {"ion": "F", "by": "interstitial"}}, "method": {"name": "a search for hops in a learned potential, for the crystal as relaxed in r²SCAN", "program": "UPET 0.3.1, and the DFT code"}, "notes": ["The remaining notes are on the crystal's structure and ground state.", "The gap in r²SCAN is typically 20 to 30% too narrow, by our tests."], "structure": {"cell": {"a": 8.393, "b": 8.571, "c": 8.431, "beta": 109.19}, "sites": [["Ba", "4e", 0.2571, 0.1731, 0.7578], ["Ba", "4e", 0.2884, 0.6673, 0.9124], ["Mg", "2a", 0, 0, 0], ["C", "4e", 0.0068, 0.6439, 0.1446], ["C", "4e", 0.4242, 0.0552, 0.1597], ["N", "4e", 0.0014, 0.0427, 0.2555], ["N", "4e", 0.0136, 0.7481, 0.0473], ["N", "4e", 0.2821, 0.0024, 0.0897], ["N", "4e", 0.4362, 0.6122, 0.2674], ["F", "4e", 0.3707, 0.1298, 0.4981]], "relaxed_in": "r²SCAN", "starting_structure": "a calculated one from the Materials Project"}, "ground_state": {"method": "r²SCAN", "program": "dft", "energy_above_hull_meV_per_atom": 0, "magnetic_order": "none"}, "notes_on_the_results": {"notes": ["No barrier is given for interstitial F, since the search in the learned potential failed to reach the saddle of a hop that may decide the barrier, and a second search, in PET-OMat, gave no sound path either. So DFT had no sound path to calculate. The search ran in the learned potential PET-MAD, in a supercell of 76 atoms that repeats every 9.7 Å, with the crystal's lattice held. The interstitial and its saddles were then relaxed again in a cell of 304 atoms (16.9 Å), whose energies are given. The potential has no notion of charge. The interstitial can rest in several forms. Form A is at (0.62, 0.15, 0.27), with 2 Ba at 2.51 Å, 1 more Ba at 2.95 Å, 2 C at 2.82 to 2.99 Å, 5 N at 2.98 to 3.37 Å and 3 F at 3.13 to 3.23 Å (2 atoms of C and N have moved up to 2.4 Å). Form B, which is 0.15 eV higher, is at (0.56, 0.26, 0.32), with 3 Ba at 2.44 to 2.56 Å, 2 C at 2.65 to 2.80 Å, 3 N at 2.70 to 3.12 Å and 2 F at 2.89 to 2.93 Å (1 atom of N has moved 1.3 Å). Form C, which is 0.27 eV higher, is at (0.19, 0.10, 0.03), with 1 Mg at 1.91 Å, 1 C at 2.51 Å, 2 Ba at 2.54 to 2.60 Å and 5 N at 2.61 to 3.04 Å (1 atom of N has moved 1.5 Å). Energies are counted from the interstitial's lowest form. The interstitial's lowest hops are one from form C to form C, of 3.56 Å, with its saddle at 0.96 eV (1.18 in the smaller cell); one from form B to form C, of 5.13 Å, at 1.05 eV (1.29 in the smaller cell); one from form A to form C, of 5.07 Å, at 1.25 eV; one from form A to form B, in which 2 atoms move together, by 3.63 and 3.28 Å, at 1.27 eV; one from form A to form B, of 3.72 Å, at 1.29 eV. Of 46 candidate hops, 31 were followed to a saddle, and 7 of those proved to be several hops in a row. The search dropped 1 of the 46 beforehand, for lying over about 5 eV halfway or for sliding to another resting place. As the potential relaxes them, without DFT, the hops that it followed to a saddle cross the crystal along ⟨110⟩ at 1.27 eV, which is at best an upper limit. That figure doesn't count as a value. Halfway along, and roughly relaxed by the potential in the smaller cell, one hop whose saddle wasn't reached lies at 0.73 eV. The search broke down there, so that is no result. The search was then repeated with PET-OMat as the potential. As the potential relaxes them, without DFT, the hops that it followed to a saddle cross the crystal in the bc plane at 1.00 eV, which is at best an upper limit. That figure doesn't count as a value. Halfway along, and roughly relaxed by the potential in the smaller cell, one hop whose saddle wasn't reached lies at 0.64 eV. The search broke down there, so that is no result. Every barrier, place, length and energy here, but the perfect crystal's, comes from structures that the learned potential relaxed and DFT didn't. Fixed settings of the search for hops, unless a run says otherwise: BFGS relaxes the defect's forms to 0.015 eV/Å or for 150 steps, whichever comes first. Each hop is first relaxed halfway along, in up to 5 of the roomiest ways past the atoms in between. Only hops that may bear on a barrier, and a few more, get a band, by one of those ways. Another way gets one only if its middle lies below that band's top, so a lower way can be missed. A band starts with 5 to 9 images between its ends, and has springs of 1 eV/Å² and the improved tangent. FIRE moves it to 0.3 eV/Å or for 25 steps, and then, with its top image climbing and looser limits for the others, to 0.04 eV/Å or for 80 steps. A band that passes a resting place is split there. A top image that hasn't settled is then moved on its own, by BFGS. A hop is given up if its ends relax to other places, if over 0.12 eV/Å is left on its top image, or if an atom jumps over 2.2 Å between images. In a larger cell BFGS relaxes each form and saddle to 0.01 eV/Å or for 110 steps, with a saddle kept from moving along its unstable mode, or along its band if none is found. It counts as lost there if its fastest atom's distance to one of its 4 nearest neighbours changes by over 0.3 Å. Any band still running 120 minutes into the search is stopped, and so is any relaxation at 180 minutes. Fixed settings of the denser bands in PET-MAD: up to 12 hops that still have no saddle, and may decide the easiest path or the barrier that was asked for, get such bands from two starts, and keep the lower. Those have 7 to 35 images between their ends, whatever number the run has set, and springs of 5 eV/Å². FIRE moves them whole for up to 250 steps, and only then do their top images climb, by BFGS. They are given up 220 minutes into the search, and in this potential the search's other two limits on time are 180 minutes longer than usual. Within one search, any second potential only recalculates the energies, with no atom moved, and its figures aren't given here."]}, "run_times": {"this_calculation": ["The learned potential PET-MAD, relaxations and nudged elastic bands for an interstitial's hops, then single points of the smaller cell in PET-OMat (77 atoms, at least 31 paths, minima and saddles relaxed again with 305 atoms): 5.2 h on 16 vCPUs (AMD EPYC).", "The learned potential PET-OMat, relaxations and nudged elastic bands for an interstitial's hops, then single points of the smaller cell in PET-MAD (77 atoms, at least 30 paths, minima and saddles relaxed again with 305 atoms): 5.0 h on 16 vCPUs (AMD EPYC).", "Together these used 162 vCPU-hours."]}}